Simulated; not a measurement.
{"formula": "CrThSe3", "space_group": "Pnma", "property": "orbital make-up of the electronic states", "method": {"name": "r²SCAN, with Löwdin's projections of the states", "program": "our DFT code", "known_error": "In our tests on 61 crystals, our DFT code and VASP agreed within 0.05 eV on a centre and 1 point on a share nine times in ten, but another choice of orbitals often changes a share by 10 to 60% of itself, and typically moves a centre by 0.1 eV, or by 0.3 for an early metal's d and 0.7 for a metal's p."}, "notes": ["Our DFT code projects the states on free atoms' orbitals, made orthogonal by Löwdin's method, and our own script averages over energy, so counts and shares are approximate.", "A shell's centre is the mean energy of the middle 80% of its filled states, over all its element's atoms, and its marks are the means around their 10% and 90% points. Its count includes its share of the bonds, so a formally empty shell has one too.", "The shares of the highest filled and the lowest empty state are means over any states that are degenerate with them. Those within 0.3 eV can differ, since a flatter band nearby can outweigh that state.", "In reality the 5f states of Th are much changed by spin–orbit coupling and by correlation, which are left out, so their figures are only a rough guide.", "The rest of the states lies in shells that aren't named, such as most elements' outer s, or in no orbital, as between the atoms. Most metals' empty p shells aren't projected on, so their neighbours' counts and shares take in part of that weight.", "The d shell of Th is wide enough to take in part of the neighbours' states, so its weight in the filled states can be too high.", "The f shell of Th is empty in the free atom, so its count is mixed in from other states, and its weight in the filled states depends much on the projection.", "r²SCAN puts the empty f levels of Th too low, so their share of the lowest empty states can be too high.", "These states are calculated without spin–orbit coupling, which would split Se 4p, Th 5f and Th 6d.", "The remaining notes are on the crystal's structure and ground state.", "r²SCAN can choose the wrong magnetic order, or give one to a crystal that really has none.", "r²SCAN puts the magnetic metals Cr, Fe and Co too low in energy beside many of their compounds, so this crystal's energy above the hull may be too high."], "caution": "The crystal's structure or ground state is in some doubt; see the notes after the results.", "structure": {"cell": {"a": 7.791, "b": 9.353, "c": 6.545}, "sites": [["Cr", "4a", 0, 0, 0], ["Th", "4c", 0.1213, 0.25, 0.448], ["Se", "4c", 0.4587, 0.25, 0.6428], ["Se", "8d", 0.1677, 0.5579, 0.6714]], "relaxed_in": "r²SCAN", "starting_structure": "a calculated one from the Materials Project"}, "values": {"filled_shells": {"Cr 3d": {"electrons_per_atom": 4.8, "centre_eV": -2.11, "lower_mark_eV": -4.4, "upper_mark_eV": -0.6}, "Th 6d": {"electrons_per_atom": 2.3, "centre_eV": null, "lower_mark_eV": null, "upper_mark_eV": -2.1}, "Th 5f": {"electrons_per_atom": 0.6, "centre_eV": -2.62, "lower_mark_eV": -4.3, "upper_mark_eV": -1.0}, "Se 4p": {"electrons_per_atom": 4.6, "centre_eV": -3.55, "lower_mark_eV": -5.3, "upper_mark_eV": -1.8}}, "shares_within_0.3_eV_of_the_valence_band_top_percent": {"Cr 3d": 57, "Se 4p": 25, "Th 5f": 6, "Th 6d": 5, "the rest": 8}, "shares_within_0.3_eV_of_the_conduction_band_bottom_percent": {"Cr 3d": 53, "Se 4p": 20, "Th 5f": 10, "Th 6d": 9, "the rest": 8}, "shares_of_the_highest_filled_state_percent": {"Cr 3d": 55, "Se 4p": 23, "Th 5f": 8, "Th 6d": 3, "the rest": 11}, "shares_of_the_lowest_empty_state_percent": {"Cr 3d": 61, "Se 4p": 18, "Th 5f": 8, "Th 6d": 5, "the rest": 8}, "other_spins_edge_below_the_valence_band_top_eV": 0.81, "other_spins_edge_above_the_conduction_band_bottom_eV": 0.55, "top_and_bottom_have_opposite_spins": false}, "ground_state": {"method": "r²SCAN", "program": "our DFT code", "energy_above_hull_meV_per_atom": 3, "magnetic_order": "ferromagnetic"}, "notes_on_the_results": {"notes": ["Part of Th 6d lies far down, among the s bands, which pull its lower mark down to −13.0 eV, and can pull its centre too, which comes out at −4.85 eV, so neither is given as a value.", "Energies are from the valence-band top, and states are counted down to −12 eV, or −17 for Cr 3d, Th 6d and Se 4p. A shell may have gaps between its marks, so its centre is a mean and needn't be a level. Weight in a distant band can pull a mark far out, and the centre too.", "The remaining notes are on the crystal's structure and ground state.", "Learned potentials relaxed some other structures of this formula and put them higher, and DFT didn't calculate them, so one may still be lower.", "Without a U, the gap in r²SCAN of a compound with moments on an open d shell can be several times too narrow."]}, "run_times": {"this_property": ["Our DFT code, r²SCAN single point with density of states (20 atoms, 60 k-points, 378-point k-mesh for the density of states, spin-polarised): 98 s on 16 vCPUs (AMD EPYC)."]}}